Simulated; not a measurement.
{"formula": "MgV5Ru6", "space_group": "Immm", "property": "magnetocrystalline anisotropy and orbital moments", "method": {"name": "r²SCAN with spin–orbit coupling, in the projected form, by second variation, summed by tetrahedra", "program": "dft", "known_error": "On 20 ferromagnetic metals in our tests, given their measured structures and orders, it had the measured easy direction for 16 and the anisotropy constant within a factor of two for 10, but another order can reverse its sign. r²SCAN has no unique form for spins that can tilt. On 60 random magnets with small cells, in the DFT code but with smearing, older PAW data and coarser k-meshes, the spin–orbit part in its multicollinear form, which we trust less, differed from the projected form's by a median of 21%, and had the other sign for 6. In the projected form, second variation came within 10% of self-consistent runs for 56 of the 58 of those that had both."}, "notes": ["The anisotropy is for 0 K, and includes the dipolar energy. We haven't tested the orbital moments against measurements.", "An element's sites are numbered as they come in the structure.", "The remaining notes are on the crystal's structure and ground state.", "r²SCAN can give a metal moments that are too large, or that the real one lacks, and can choose the wrong order."], "caution": "Some of these results are doubtful; see the notes after them.", "structure": {"cell": {"a": 4.245, "b": 6, "c": 12.704}, "sites": [["Mg", "2a", 0, 0, 0], ["V", "2d", 0.5, 0, 0.5], ["V", "4i", 0, 0, 0.3348], ["V", "4j", 0.5, 0, 0.1661], ["Ru", "4h", 0, 0.2452, 0.5], ["Ru", "8l", 0, 0.252, 0.1697]], "relaxed_in": "r²SCAN", "starting_structure": "a calculated one from the Alexandria database"}, "values": {"anisotropy_constant_MJ_per_m3": 0.018, "anisotropy_energy_meV_per_magnetic_atom": 0.0037, "easy_axis": "a", "hard_axis": "c", "direction_is_clear_of_the_k_point_error": false, "spin_magnetisation_T": 0.15, "orbital_moments_μB": {"spins along a": {"V1": -0.007, "V2": -0.006, "V3": -0.003, "Ru1": 0.009, "Ru2": 0.011}, "spins along b": {"V1": -0.001, "V2": -0.004, "V3": -0.007, "Ru1": 0.01, "Ru2": 0.01}}}, "ground_state": {"method": "r²SCAN", "program": "dft", "energy_above_hull_meV_per_atom": 19, "magnetic_order": "ferromagnetic"}, "notes_on_the_results": {"notes": ["Spin–orbit coupling is added to the collinear state by second variation. In r²SCAN the spin moments within atomic spheres are V1 0.49, V2 0.66, V3 0.44, Ru1 −0.14, Ru2 −0.14 μB.", "The easiest direction comes out as a. Spins along b cost 0.0037 meV per magnetic atom more, and along c, the hardest, 0.0180. The barrier between the first two is K = 0.0182 MJ/m³, to within about 0.0276 from the k-points and how they are summed. K is too near its error, so which direction is easier isn't settled.", "In meV per magnetic atom, the energy along b less that along a is made of +0.0045 from spin–orbit coupling in second variation with smearing, −0.0010 from removing the smearing and +0.0002 from the dipolar fields between the atoms (without a sample's shape). Half the change in each element's spin–orbit energy is Mg +0.0000, V +0.0014, Ru +0.0032. That splits what two elements cause together equally between them, and would add up to the first part if second order were exact.", "Orbital moments are means over a site's atoms, projected on orthogonalised (Löwdin) atomic orbitals, in second variation, and positive where parallel to the atom's spin.", "The anisotropy field 2|K|/M would be 0.308 T and the hardness 1.02, but no field, magnetic hardness or energy product is given as a value, since K's sign isn't settled.", "The dipolar part is summed over the spin density of the run without spin–orbit coupling. It leaves out each atom's field on itself, taking an atom to be all the points that lie nearest to it. With touching spheres as the atoms, it would be +0.0003 meV per magnetic atom, in place of +0.0002.", "In its projected form, r²SCAN sees the spin density only along the direction that is being tested, so a tilt of the spins away from that direction has no exchange field.", "The finest k-mesh has 1,944 points. The directions' energies are summed on it by tetrahedra, which have no smearing but converge more slowly with the k-mesh. The density, the spin and orbital moments and the elements' shares have a Gaussian smearing of 0.1 eV. The PAW data and the cutoff, of 495 eV, are the defaults of the DFT code."]}, "run_times": {"this_property": ["r²SCAN single point (12 atoms, 243 k-points, spin-polarised): 50 s on 8 vCPUs (Intel Xeon).", "NumPy and SciPy, dipolar sum over the spin density: 10 s on 8 vCPUs (Intel Xeon).", "r²SCAN single point with force-theorem magnetic anisotropy, continued from the converged state (12 atoms, 243 k-points, 1,944-point k-mesh for the non-self-consistent bands, spin-polarised): 6.5 min on 8 vCPUs (Intel Xeon).", "Together these used 60 vCPU-minutes."]}}